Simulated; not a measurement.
{"formula": "UMo13P9", "space_group": "P-6m2", "property": "plasma frequency and Fermi velocity", "method": {"name": "r²SCAN", "program": "The DFT code and BoltzTraP2 26.3.1", "known_error": "In our tests on 28 metals, its plasma frequencies missed the measured ones by 13% in the median and were mostly too high, most of all in the magnets Fe and FeSn, at 1.7 and 2.6 times the measured."}, "notes": ["BoltzTraP2 interpolated the bands from 180 irreducible k-points. The sums over the Fermi surface are at 300 K, without spin–orbit coupling. The plasma frequency is Drude's, unscreened. All electrons are taken to have one mean free path λ, which isn't calculated. Correlations that make electrons heavier are left out.", "In reality an actinide's 5f bands are much changed by spin–orbit coupling and by correlation, which are left out, so these figures are only a rough guide wherever those bands reach the Fermi level.", "These are the figures of the magnetic order that is given, and can change much with that order.", "The remaining notes are on the crystal's structure and ground state.", "A partly filled 5f shell has several states in r²SCAN, and a calculation can end in one that is up to 0.1 eV per atom above the lowest, with another gap and another ranking of the magnetic orders. In our tests, r²SCAN's volumes for metals with moments on uranium ran from 4% too small to 7% too large.", "DFT can miss strong correlation in the 5f bands of uranium, so the real states at the Fermi level may be quite different.", "r²SCAN can give a metal moments that are too large, or that the real one lacks, and can choose the wrong order."], "caution": "The crystal's structure or ground state is in some doubt; see the notes after the results.", "values": {"plasma_frequency_eV": 2.23, "rms_fermi_velocity_1e5_m_per_s": 2.56, "resistivity_times_mean_free_path_1e-16_ohm_m2": 27.6, "lowest_plasma_frequency_eV": 1.69, "highest_plasma_frequency_eV": 3.03, "resistivity_times_mean_free_path_along_best_axis_1e-16_ohm_m2": 14.9, "resistivity_times_mean_free_path_along_worst_axis_1e-16_ohm_m2": 48.2, "spin_polarisation_of_current_percent": -9}, "structure": {"cell": {"a": 10.853, "c": 3.301}, "sites": [["U", "1a", 0, 0, 0], ["Mo", "1c", "1/3", "2/3", 0], ["Mo", "3k", 0.5742, 0.4258, 0.5], ["Mo", "3k", 0.8585, 0.1415, 0.5], ["Mo", "6l", 0.0537, 0.3839, 0], ["P", "3j", 0.7673, 0.2327, 0], ["P", "3k", 0.1279, 0.8721, 0.5], ["P", "3k", 0.43, 0.57, 0.5]], "relaxed_in": "r²SCAN", "starting_structure": "a measured one from the Crystallography Open Database"}, "ground_state": {"method": "r²SCAN", "program": "dft", "energy_above_hull_meV_per_atom": 11, "magnetic_order": "ferromagnetic", "kind_of_order_is_decided_in_this_method": false}, "notes_on_the_results": {"notes": ["The plasma frequency is 1.69 eV in the ab plane and 3.03 along c, with a root mean square of 2.23.", "The resistivity times λ is 48.2 × 10⁻¹⁶ Ω m² in the ab plane and 14.9 along c, with a harmonic mean of 27.6.", "The mean plasma frequency is 1.50 eV for the majority spin and 1.64 eV for the minority spin, which add in squares. In these sums the two spins have 0.23 and 0.19 states per eV and atom, with root-mean-square velocities of 2.33 and 2.81 × 10⁵ m/s. With one relaxation time, the current's spin polarisation is 9%, in favour of the minority spin.", "The remaining notes are on the crystal's structure and ground state.", "The ground state's moments on uranium are the spins alone, without the orbital moments that spin–orbit coupling brings. The real moments on uranium, and their order, may be quite different, and in many such metals they vanish.", "The magnetic order is undecided, since the lowest states are too close to rank with confidence."]}, "run_times": {"this_property": ["r²SCAN single point with band energies, 5 runs (23 atoms, 540 k-points, spin-polarised): from 68 s (bands at 40 k-points) to 4.0 min (bands at 320 k-points) on 16 vCPUs (AMD EPYC), summing to 12 min.", "BoltzTraP2, band interpolation and Boltzmann transport, 3 runs (23 atoms, 26 bands): from 4 s (40 irreducible k-points) to 6 s (180 irreducible k-points) on 4 vCPUs (AMD EPYC), summing to 14 s.", "Together these used 3.1 vCPU-hours."]}}